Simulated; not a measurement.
{"formula": "KAgSe", "space_group": "P6_3/mmc", "property": "refractive index and optical absorption", "method": {"name": "r²SCAN+rVV10 by independent particles, moved to HSE06's gap, without excitons, local fields, phonons or spin–orbit coupling", "program": "dft", "known_error": "In our tests on 54 crystals with direct gaps over 1.2 eV, it missed the refractive index measured below the gap by 3% on average, while Abbe numbers were about a quarter too high, and absorption near the edge was often only half the measured."}, "notes": ["The onsets share the error of HSE06's gap. In our tests on 80 compounds of Cu or Ag, HSE06 missed the measured gap by 0.35 eV on average, and was usually too narrow.", "The remaining notes are on the crystal's structure and ground state.", "r²SCAN+rVV10 puts Cu's and Ag's filled d levels too high, so such a compound's gap is typically 0.6 to 1.1 eV too narrow, and can close."], "structure": {"cell": {"a": 4.523, "c": 8.952}, "sites": [["K", "2a", 0, 0, 0], ["Ag", "2c", "1/3", "2/3", 0.25], ["Se", "2d", "1/3", "2/3", 0.75]], "relaxed_in": "r²SCAN+rVV10", "starting_structure": "a calculated one from the Alexandria database"}, "values": {"refractive_index_at_long_wavelengths": 2.48, "electronic_permittivity": 6.13, "refractive_index_at_589_nm": 2.57, "refractive_index_at_589_nm_by_polarisation": {"across c": 2.77, "along c": 2.15}, "birefringence_at_long_wavelengths": 0.602, "birefringence_at_589_nm": 0.612, "abbe_number": null, "onset_of_direct_absorption_at_1_per_μm_eV": 1.14, "onset_above_band_gap_eV": 0.01, "onset_of_direct_absorption_at_10_per_μm_eV": 2.21, "direct_absorption_at_589_nm_per_μm": 8.7, "efficiency_of_an_ideal_solar_cell_0.5_μm_thick_by_direct_absorption_percent": 32.7}, "ground_state": {"method": "r²SCAN+rVV10", "program": "dft", "energy_above_hull_meV_per_atom": 0, "magnetic_order": "none"}, "notes_on_the_results": {"notes": ["Every transition is moved up by 0.54 eV, which makes the least direct gap 1.13 eV, as in HSE06. That is also its band gap.", "The transition across r²SCAN+rVV10's least direct gap, at Γ, is allowed: its Kane energy 2|p|²/m is 5.16 eV, as a mean over polarisations (7.7 across c and 0.00 along c). That is summed over the 2 transitions within about 0.03 eV of the lowest.", "Some polarisation reaches 1 per μm at 1.13 eV, and at 2.90 eV all of them do, a spread of 1.77 eV. By axis, it is first reached at 1.13 eV across c and 2.90 eV along c.", "Up to 8 eV, the mean ε₂, smoothed by 0.1 eV, has peaks of 2.8 at 2.4 eV, 11 at 4.9 eV and 5.2 at 6.6 eV.", "Light of 589 nm lies above the direct gap, so the index there is the real part of a complex one, which we haven't tested and which can change fast with the wavelength. The mean index doesn't rise from 656 nm to 486, where it is 2.56 and 2.38, so it has no Abbe number.", "Sunlight (AM1.5G) offers 43.5 mA/cm² above the band gap of 1.13 eV, of which a film 500 nm thick on a mirror, with no reflection at its front, absorbs 42.6. With only the radiative loss of a perfect absorber with that gap, a film's efficiency would be 32.7%."]}, "run_times": {"this_property": ["HSE06 single point with band energies (6 atoms, 108 k-points, bands at 1 k-point): 30 s on 16 vCPUs (Intel Xeon).", "r²SCAN+rVV10 single point with independent-particle optics (6 atoms, 256 k-points, 74 bands, k·p interpolation between the k-points): 35 s on 4 vCPUs (Intel Xeon).", "r²SCAN+rVV10 single point with independent-particle optics (6 atoms, 256 k-points, 1 k-point for the optics, 10 empty bands): 23 s on 4 vCPUs (Intel Xeon).", "Together these used 12 vCPU-minutes."]}}